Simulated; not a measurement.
{"reaction": "[PtCl₃(OH)(H₂O)₂] + 2 e⁻ ⇌ [PtCl₃(OH)]²⁻ + 2 H₂O", "what": "Reduction of Pt(IV) with 3 × chloride, at a net charge of 0, to Pt(II), with no proton", "ligand": {"name": "chloride", "as_a_neutral_molecule": "HCl", "SMILES_without_its_movable_protons,_and_with_its_donors_numbered": "[Cl-:1]"}, "about": "An equilibrium in water at 25 °C and infinite dilution, of the sort that decides what wet etches, cleans and polishes dissolve and keep in solution. A complex here has one central atom, and is given in its lowest form found, with whatever number of bound waters that has. Ions and ligands are crossed to fill series, so many of these species would really precipitate, polymerise or react further, or form too slowly to be seen, and none of that is considered.", "series": ["Reduction of M(IV) with 3 × chloride, at a net charge of 0, to M(II), with no proton", "Reduction of Pt(IV) with 3 × L, at a net charge of 0, to Pt(II), with no proton", "Reduction of Pt(IV) with n × chloride, at a net charge of 0, to Pt(II), with no proton", "Reduction of Pt(IV) with 3 × chloride, at a net charge of q, to Pt(II), with no proton"], "method": {"solvent": "There are two models of the water, both inside a continuum. The fuller one gives each solute 12 explicit outer waters, beyond any that are bound to its centre. The other has no outer waters. The continuum has no hydrogen bonds, and hydrates small or highly charged ions too weakly, so without outer waters a reaction that neutralises charge is often too favourable by many powers of ten.", "structures": "The learned potential OrbMol-v2, with a cheap continuum and corrections from DFT, searched the number of bound waters, the donors, the protons' places, the shape and the conformation. The lowest forms were then relaxed in B3LYP-D4 by PySCF, in C-PCM water with SMD's radii, with def2-SVP on H to F, def2-TZVP on heavier atoms (less the main groups' f functions), and diffuse functions on N, chalcogens and halogens. They were ranked by their free energy in ωB97M-V, the main method, less 8 kJ/mol for each bound water, which is our estimate of its gain from outer waters. The lowest was given outer waters, as were any close second and any likely form with one or two more bound waters, which may last only among outer ones. The lowest of those was then taken, by that method and the potential's vibrations, or by DFT's own where those were in doubt. It's used in every method. The model with no outer waters uses the form from which that cluster was begun, which needn't be its own lowest. Except under its clusters, a species is described below as it is with no outer waters.", "outer_waters": "The learned potential searched about 250 arrangements of the outer waters on that form, and B3LYP-D4 relaxed the whole of the likeliest cluster in which the solute keeps its protons and ligands. Its vibrations are from one-sided differences of DFT's forces, less the potential's estimate of their anharmonic error. A solute X has the chemical potential of X(H₂O)₁₂, less that of (H₂O)₁₂ at a twelfth of the liquid's concentration. One minimum so stands for the liquid's many arrangements. Bound waters may come off as it relaxes, which leaves more than 12 outer ones, and those further ones are subtracted at water's own chemical potential. The solute's conformation isn't searched again among the waters, so it may keep an inner hydrogen bond that they would really open. A free ligand, or an ion with only water's ligands, usually has the mean of two or three independent searches. Any CCSD(T) value with outer waters is ωB97M-V's, plus what CCSD(T) changes in the reaction without them, in which each proton is for this counted as H₃O⁺ less H₂O. There is none if a species has another form among the waters.", "free_energies": "All methods share the terms for nuclear motion: a rigid rotor with B3LYP-D4's unscaled harmonic vibrations, from differences of its forces, with Grimme's free-rotor entropy for modes under about 100 cm⁻¹. Small imaginary wavenumbers, which waters' nearly free turns often give, count as real. The terms include the spin's multiplicity and the symmetry number, which for a complex and its clusters is that of its donors on the nearest ideal polyhedron, halved if it's chiral and its ligand isn't. A linear complex has the whole molecule's, if that is larger. Other forms, conformers and orbital degeneracy aren't counted. Solutes are at 1 mol/L, and water is the pure liquid.", "stand_ins": "So it searched again, with a closed-shell element standing in for the centre, for the forms and outer waters of [PtCl₃(OH)]²⁻. DFT relaxed both results with the real element, and the second was taken if it was clearly lower or a new form.", "energies": "Final energies are single points by PySCF, in the def2-TZVPD basis with density fitting, in SMD's continuum of water at 25 °C, with SMD18's radii for Br and I and at least 2 Å for each metal. Elements past Kr have def2's scalar-relativistic core potentials, and there is no other relativity, no spin–orbit coupling and no counterpoise correction. The second continuum is C-PCM, with 1.2 times the van der Waals radii (1.32 Å for H, and at least 2.4 Å for metals) and no surface tensions. The values in a vacuum are on the same structures. There most ions with two or more negative charges don't bind their last electrons, which only the basis holds in. CCSD(T) is a composite estimate of its basis limit in a vacuum, with ωB97M-V's solvation energy added: Hartree–Fock in quadruple zeta, MP2's correlation extrapolated from triple and quadruple zeta (both by PySCF), and Psi4's DLPNO-CCSD(T) less its local MP2 in triple zeta, with its normal cut-offs, but for a tight one on pairs and looser ones on triples. The bases are jun-cc-pV(n+d)Z for H, B to F and Al to Cl, cc-pwCVnZ for the d block, and aug-cc-pwCVnZ less its highest diffuse shell for the heavier p block, with core potentials from Cu on. The d block's outer cores and the heavier p block's d shells are correlated, and other cores are frozen. On 14 small reactions of ours, the local approximation was 0.014 eV (0.6% of their mean size) from canonical CCSD(T) on average, and at most 0.04 eV (3%), and bound every complex a little too weakly.", "water": "With outer waters, a water molecule's chemical potential is the step from (H₂O)₁₂ to (H₂O)₁₃, by the means of about 16 searches of each. Without them, it's that of one molecule in the continuum, at 55.34 mol/L.", "protons": "With outer waters, the proton's chemical potential is calculated, as the step from (H₂O)₁₂ to H⁺(H₂O)₁₂. Without them it isn't calculated: its hydration free energy is −1112.5 kJ/mol, which Tissandier and colleagues derived from measurements (as given by Kelly, Cramer and Truhlar, J. Phys. Chem. B 111, 408).", "electrons": "The electron is at the standard hydrogen electrode, with H₂ gas at 1 bar calculated in the same method.", "properties": "Charges, spins and Wiberg's bond orders are of ωB97M-V's orbitals in SMD, in intrinsic atomic orbitals that are built on the free atoms' Hartree–Fock orbitals. The frontier levels are that calculation's too, where the lowest empty one is often a diffuse state, and the dipole is about the centre of mass.", "tests": "Of 464 species that were searched again with twice the starts, 13 came out over 14 kJ/mol lower with outer waters, which is 2.5 powers of ten in a constant, and 13 as much higher. The largest fall was 25 kJ/mol. Of 925 searches of outer waters on ions that had several, 1 ended over 25 kJ/mol above their middle one, or the lower of two. Such a stray is left out, but wouldn't be noticed in a complex with a ligand, which nearly always has only one. In 189 reactions with no outer waters, ωB97M-V/def2-QZVPPD was 2.9 kJ/mol from the main method on average (4.2% of their free energies' mean size). In 189 reactions with no outer waters, ωB97M-V by Psi4 was 0.9 kJ/mol from the main method on average (1.3% of their free energies' mean size).", "runs": "The runs below include those on rival forms, whose warnings needn't apply to the forms that are used."}, "results": [{"model": "with 12 outer waters", "equation": "[PtCl₃(OH)(H₂O)₂] + 2 e⁻ ⇌ [PtCl₃(OH)]²⁻ + 2 H₂O", "known_error": "Against 76 potentials that were measured, or follow from measured constants, ωB97M-V's values with 12 outer waters were 0.20 V off on average (34% of their mean size), with a mean error of +0.12. The other methods' average misses were: PBE0-D3(BJ) 0.19, r²SCAN-D4 0.31, CCSD(T) 0.08 (on 12). Between like-charged cases that differ only in the ion or the ligand, the 104 changes were off by 35% of their measured mean size, and 96% of the 83 of 0.2 V or more had the right sign. Within one oxidation state, the 46 changes were off by 14% of their measured mean size, and 100% of the 35 of 0.2 V or more had the right sign. The check of ωB97M-V, whose marks were 0.3 V, 50% and 85%, was passed. For the 2 with this case's charges, the mean error was −0.18. For the 6 with this ligand, the mean error was +0.02, with a standard deviation of 0.19. Too few have this ion to give an error for those.", "scatter": "Independent searches of one solute's outer waters scatter by about 6 kJ/mol, which here is a standard deviation of about 0.04 in the value.", "standard potential against the hydrogen electrode, in V": {"ωB97M-V": 0.83, "PBE0-D3(BJ)": 0.89, "r²SCAN-D4": 0.63, "CCSD(T)": 0.75}, "agreement": "The 4 methods agree in sign, and span 0.26, or 31% of ωB97M-V's value. They share the structures and the model of the water, whose errors aren't in that spread."}, {"model": "with no outer waters", "equation": "[PtCl₃(OH)(H₂O)₂] + 2 e⁻ ⇌ [PtCl₃(OH)]²⁻ + 2 H₂O", "known_error": "Against 76 potentials that were measured, or follow from measured constants, ωB97M-V's values with no outer waters were 0.47 V off on average (83% of their mean size), with a mean error of +0.43. The other methods' average misses were: PBE0-D3(BJ) 0.36, r²SCAN-D4 0.27, LC-ωPBE-D3(BJ) 0.44, CCSD(T) 0.29 (on 12). Between like-charged cases that differ only in the ion or the ligand, the 104 changes were off by 29% of their measured mean size, and 99% of the 83 of 0.2 V or more had the right sign. Within one oxidation state, the 46 changes were off by 18% of their measured mean size, and 100% of the 35 of 0.2 V or more had the right sign. The check of ωB97M-V, whose marks were 0.3 V, 50% and 85%, was missed. For the 2 with this case's charges, the mean error was −0.12. For the 6 with this ligand, the mean error was +0.51, with a standard deviation of 0.38. Too few have this ion to give an error for those.", "standard potential against the hydrogen electrode, in V": {"ωB97M-V": 1.04, "PBE0-D3(BJ)": 0.83, "r²SCAN-D4": 0.65, "LC-ωPBE-D3(BJ)": 0.86, "CCSD(T)": 0.86}, "agreement": "The 5 methods agree in sign, and span 0.39, or 38% of ωB97M-V's value. They share the structures and the model of the water, whose errors aren't in that spread.", "in_another_continuum": {"ωB97M-V in C-PCM": 1.13}}], "free_energy's_parts_kJ_per_mol, with H₂ as the reductant": {"ωB97M-V energy in a vacuum": 2838.2, "ωB97M-V SMD solvation": -708.9, "the protons' cited hydration": -2225.1, "B3LYP-D4 nuclear motion, with spin and symmetry": -105.0, "total with no outer waters": -200.8, "ωB97M-V change to the model with outer waters": 40.4, "total with 12 outer waters": -160.4}, "species": [{"species": "[PtCl₃(OH)(H₂O)₂]", "spin": "singlet", "spins_tried": ["singlet"], "coordination_number": 6, "shape": "octahedral", "opposite_each_other": ["Cl and Cl", "Cl and H₂O", "H₂O and OH"], "bonds_to_the_centre": [{"donor": "Cl", "B3LYP-D4_lengths_Å": [2.297, 2.352, 2.354], "ωB97M-V_bond_orders": [0.64, 0.47, 0.48]}, {"donor": "OH", "B3LYP-D4_lengths_Å": [1.963], "ωB97M-V_bond_orders": [0.64]}, {"donor": "H₂O", "B3LYP-D4_lengths_Å": [2.112, 2.118], "ωB97M-V_bond_orders": [0.27, 0.27]}], "ωB97M-V_charges_e": {"Pt": 1.43, "Cl, on average": -0.47, "H₂O, on average": 0.21, "OH": -0.44}, "most_positive_proton": {"on": "O", "ωB97M-V_charge_e": 0.452, "B3LYP-D4_bond_length_Å": 0.976}, "ωB97M-V_levels_eV": {"highest filled": -10.37, "lowest empty": -1.509}, "ωB97M-V_dipole_D": 9.29, "ωB97M-V_SMD_solvation_energy_kJ_per_mol": -120.3, "CCSD_T1_diagnostic": 0.0164, "B3LYP-D4_zero_point_energy_kJ_per_mol": 180.7, "symmetry_number": 1, "searched": {"relaxations by the learned potential": 352, "constitutions ranked by DFT": 8, "forms that DFT began to relax": 11}, "B3LYP-D4_harmonic_wavenumbers_cm⁻¹": "106 114 131 146 149 151 164 178 198 218 232 237 312 324 360 409 413 609 653 692 794 811 1068 1588 1595 3660 3679 3733 3741 3751", "B3LYP-D4_atoms_Å": "Pt 0.000 0.000 0.000; Cl -0.720 1.209 -1.884; Cl 0.659 -1.286 1.858; Cl 0.877 1.900 0.946; O -0.806 -1.762 -0.840; O -1.875 0.312 0.934; O 1.694 -0.438 -0.890; H 1.755 0.146 -1.665; H -1.525 -1.566 -1.471; H -1.875 0.044 1.873; H -2.186 1.237 0.921; H -0.114 -2.215 -1.361", "its_clusters_with_outer_waters": [{"hydrogen_bonds_given_to_the_outer_waters": 4, "hydrogen_bonds_taken_from_them": 4, "ωB97M-V_charge_on_them_e": 0.28, "B3LYP-D4_bonds_to_the_centre_Å": {"Cl": [2.326, 2.351, 2.358], "OH": [1.984], "H₂O": [2.064, 2.071]}, "ωB97M-V_chemical_potential_less_that_with_no_outer_waters_kJ_per_mol": -29.1}], "the_first_cluster's_B3LYP-D4_atoms_Å": "Pt 0.000 0.000 0.000; Cl -1.265 1.099 -1.650; Cl 1.283 -1.133 1.623; Cl 0.677 2.043 0.882; O -0.627 -1.833 -0.712; O -1.677 -0.055 1.214; O 1.576 -0.013 -1.205; H 1.266 0.305 -2.070; H -1.250 -1.813 -1.521; H -1.553 -0.595 2.047; H -2.046 0.856 1.521; H 0.136 -2.493 -0.946; O -4.286 -0.884 0.459; H -3.336 -0.695 0.610; H -4.381 -1.855 0.629; O -2.197 -2.011 -2.758; H -3.055 -1.530 -2.611; H -2.439 -2.946 -2.842; O 3.341 -2.026 -1.348; H 2.723 -1.252 -1.261; H 3.896 -1.998 -0.554; O -5.144 0.837 2.439; H -5.276 0.350 3.266; H -4.929 0.147 1.764; O -4.367 -3.592 0.840; H -3.404 -3.665 1.055; H -4.829 -3.886 1.639; O -1.517 -1.588 3.387; H -2.217 -1.456 4.045; H -0.681 -1.565 3.880; O -4.520 -0.709 -2.254; H -4.438 0.223 -2.510; H -4.484 -0.708 -1.264; O 0.603 -5.068 1.052; H 1.214 -4.880 1.781; H -0.211 -4.550 1.263; O 1.127 -3.604 -1.228; H 1.073 -4.164 -0.416; H 2.013 -3.165 -1.216; O -1.667 -3.498 1.331; H -1.628 -2.938 2.136; H -1.392 -2.889 0.612; O -2.719 2.083 2.137; H -2.176 2.116 2.954; H -3.603 1.716 2.389; O -0.609 1.768 3.967; H -0.048 1.765 3.169; H -0.707 0.829 4.188"}, {"species": "[PtCl₃(OH)]²⁻", "spin": "singlet", "spins_tried": ["singlet"], "coordination_number": 4, "shape": "square planar", "opposite_each_other": ["Cl and Cl", "Cl and OH"], "bonds_to_the_centre": [{"donor": "Cl", "B3LYP-D4_lengths_Å": [2.356, 2.36, 2.373], "ωB97M-V_bond_orders": [0.44, 0.45, 0.43]}, {"donor": "OH", "B3LYP-D4_lengths_Å": [2.036], "ωB97M-V_bond_orders": [0.45]}], "ωB97M-V_charges_e": {"Pt": 0.6, "Cl, on average": -0.65, "OH": -0.66}, "most_positive_proton": {"on": "O", "ωB97M-V_charge_e": 0.36, "B3LYP-D4_bond_length_Å": 0.97}, "ωB97M-V_levels_eV": {"highest filled": -8.06, "lowest empty": 0.866}, "ωB97M-V_dipole_D": 1.88, "ωB97M-V_SMD_solvation_energy_kJ_per_mol": -767.6, "CCSD_T1_diagnostic": 0.0173, "B3LYP-D4_zero_point_energy_kJ_per_mol": 42.5, "symmetry_number": 2, "searched": {"relaxations by the learned potential": 352, "constitutions ranked by DFT": 4, "forms that DFT began to relax": 7}, "B3LYP-D4_harmonic_wavenumbers_cm⁻¹": "97 142 148 159 222 283 287 290 295 500 925 3757", "B3LYP-D4_atoms_Å": "Pt 0.000 0.000 0.000; Cl -0.631 2.162 -0.749; Cl 1.455 -0.318 -1.826; Cl -1.420 0.184 1.876; O 0.539 -1.854 0.646; H 1.170 -2.169 -0.019", "its_clusters_with_outer_waters": [{"hydrogen_bonds_given_to_the_outer_waters": 0, "hydrogen_bonds_taken_from_them": 6, "ωB97M-V_charge_on_them_e": -0.43, "B3LYP-D4_bonds_to_the_centre_Å": {"Cl": [2.345, 2.358, 2.363], "OH": [2.041]}, "ωB97M-V_chemical_potential_less_that_with_no_outer_waters_kJ_per_mol": -20.9}], "the_first_cluster's_B3LYP-D4_atoms_Å": "Pt 0.000 0.000 0.000; Cl 0.878 1.967 -0.958; Cl -1.575 -0.230 -1.722; Cl 1.520 0.199 1.798; O -0.761 -1.720 0.794; H -1.316 -2.096 0.092; O -4.744 -0.233 1.554; H -5.351 0.187 2.182; H -4.283 0.520 1.098; O 1.985 -2.311 3.812; H 1.277 -2.124 4.476; H 1.952 -1.537 3.216; O 0.676 -3.752 1.802; H 0.171 -2.991 1.399; H 1.181 -3.335 2.537; O -1.033 -5.316 3.193; H -0.419 -4.771 2.627; H -1.671 -5.703 2.574; O -0.881 0.514 3.936; H -1.532 -0.116 3.527; H -0.106 0.460 3.340; O -2.137 -3.232 4.659; H -1.780 -4.008 4.165; H -2.367 -2.579 3.954; O 0.396 3.890 1.509; H 0.597 3.317 0.735; H 0.226 4.765 1.129; O -2.490 -1.299 2.753; H -3.324 -0.952 2.357; H -1.862 -1.461 1.985; O -1.927 2.721 2.472; H -1.110 3.168 2.147; H -1.596 1.990 3.038; O -3.311 1.730 0.332; H -2.704 1.221 -0.237; H -2.752 2.074 1.076; O -0.079 -1.668 5.555; H -0.806 -2.294 5.297; H -0.330 -0.824 5.116; O 0.275 -1.418 8.270; H 1.153 -1.787 8.445; H 0.154 -1.513 7.294"}], "run_times": ["a search by a learned potential (OrbMol-v2, with a cheap continuum), with single points by B3LYP-D4 in C-PCM water in PySCF, 2 runs (3 to 15 atoms): 18 to 106 s each on 8 vCPUs (AMD EPYC).", "relaxation of the likeliest forms by B3LYP-D4 in C-PCM water, in PySCF, 3 runs (9 to 15 atoms): 85 to 586 s each on 8 vCPUs (AMD EPYC).", "a search by a learned potential (OrbMol-v2, with a cheap continuum), with single points and forces by B3LYP-D4 in C-PCM water in PySCF, 2 runs (9 to 15 atoms): 83 to 148 s each on 8 vCPUs (AMD EPYC).", "relaxation of the likeliest forms by B3LYP-D4 in C-PCM water, in PySCF, 2 runs (3 to 6 atoms): 17 to 169 s each on 4 vCPUs (AMD EPYC).", "vibrations by B3LYP-D4 in C-PCM water, in PySCF, 3 runs (2 to 6 atoms): 5 to 142 s each on 4 vCPUs (AMD EPYC).", "def2-TZVPD single points in PySCF, in four functionals in SMD water, and in ωB97M-V also in C-PCM and a vacuum, 7 runs (2 to 12 atoms): 5 to 372 s each on 4 vCPUs (AMD EPYC, Intel Xeon).", "vibrations by B3LYP-D4 in C-PCM water, in PySCF (12 atoms): 144 s on 16 vCPUs (AMD EPYC).", "a search of outer waters by a learned potential (OrbMol-v2, with a cheap continuum), 2 runs (42 to 48 atoms): 531 to 762 s each on 32 vCPUs (AMD EPYC).", "relaxation with outer waters by B3LYP-D4 in C-PCM water, in PySCF, 3 runs (42 to 48 atoms): 686 to 910 s each on 16 vCPUs (AMD EPYC).", "vibrations with outer waters by B3LYP-D4 in C-PCM water, in PySCF, 3 runs (42 to 48 atoms): 1,608 to 6,491 s each on 32 vCPUs (AMD EPYC, Intel Xeon).", "def2-TZVPD single points in PySCF, in three functionals in SMD water, 2 runs (42 to 48 atoms): 1,018 to 1,237 s each on 16 vCPUs (AMD EPYC, Intel Xeon).", "a search by a learned potential (OrbMol-v2, with a cheap continuum and a closed-shell stand-in for the centre), with single points and forces by B3LYP-D4 in C-PCM water in PySCF (6 atoms): 54 s on 8 vCPUs (AMD EPYC).", "a search of outer waters by a learned potential (OrbMol-v2, with a cheap continuum), with a closed-shell stand-in for the centre (42 atoms): 669 s on 32 vCPUs (AMD EPYC).", "relaxation by B3LYP-D4 in C-PCM water, in PySCF (2 atoms): 17 s on 4 vCPUs (AMD EPYC)."]}